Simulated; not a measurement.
{"formula": "WCoP2", "space_group": "P6_3/mmc", "property": "orbital make-up of the electronic states", "method": {"name": "r²SCAN, with Löwdin's projections of the states", "program": "our DFT code", "known_error": "In our tests on 61 crystals, our DFT code and VASP agreed within 0.05 eV on a centre and 1 point on a share nine times in ten, but another choice of orbitals often changes a share by 10 to 60% of itself, and typically moves a centre by 0.1 eV, or by 0.3 for an early metal's d and 0.7 for a metal's p."}, "notes": ["Our DFT code projects the states on free atoms' orbitals, made orthogonal by Löwdin's method, and our own script averages over energy, so counts and shares are approximate.", "A shell's centre is the mean energy of the middle 80% of its filled states, over all its element's atoms, and its marks are the means around their 10% and 90% points. Its count includes its share of the bonds, so a formally empty shell has one too.", "Energies are from the Fermi level, and states are counted down to −12 eV, or −17 for W 5d and P 3p. A shell may have gaps between its marks, so its centre is a mean and needn't be a level. Weight in a distant band can pull a mark far out, and the centre too.", "Densities of states are of both spins, and are converged to about 5%, except beside narrow peaks and in dips. Those at the Fermi level are averaged over about 0.1 eV, so beside a steep edge they take in its tail.", "The rest of the states lies in shells that aren't named, such as most elements' outer s, or in no orbital, as between the atoms. Most metals' empty p shells aren't projected on, so their neighbours' counts and shares take in part of that weight.", "These states are calculated without spin–orbit coupling, which would split W 5d."], "structure": {"cell": {"a": 3.29, "c": 11.154}, "sites": [["W", "2b", 0, 0, 0.25], ["Co", "2a", 0, 0, 0], ["P", "4f", "1/3", "2/3", 0.1086]], "relaxed_in": "r²SCAN", "starting_structure": "a calculated one from the Open Quantum Materials Database"}, "values": {"filled_shells": {"W 5d": {"electrons_per_atom": 5.2, "centre_eV": -3.59, "lower_mark_eV": -8.5, "upper_mark_eV": -1.0}, "Co 3d": {"electrons_per_atom": 8.0, "centre_eV": -2.33, "lower_mark_eV": -5.1, "upper_mark_eV": -0.8}, "P 3p": {"electrons_per_atom": 3.5, "centre_eV": -5.08, "lower_mark_eV": -7.8, "upper_mark_eV": -2.3}}, "states_at_the_fermi_level_per_eV_per_atom": 0.47, "mean_states_per_eV_per_atom_in_ranges_from_the_fermi_level": {"−1.5 to 0 eV": 0.72, "−0.3 to 0 eV": 0.44, "0 to 0.3 eV": 0.4, "0 to 1.5 eV": 0.33}, "shares_at_the_fermi_level_percent": {"Co 3d": 45, "W 5d": 25, "P 3p": 24, "the rest": 6}, "states_at_the_fermi_level_per_eV_per_atom_of_its_element": {"W 5d": 0.47, "Co 3d": 0.85, "P 3p": 0.23}}, "ground_state": {"method": "r²SCAN", "program": "our DFT code", "energy_above_hull_meV_per_atom": 0, "magnetic_order": "none"}, "notes_on_the_results": {"notes": ["Within 1.5 eV of the Fermi level the density of states, per eV and atom and averaged over about 0.1 eV, is highest (1.37) at −1.30 eV. It stays above half of that from −2.18 to −0.93 eV. Within 1.5 eV of the Fermi level it is lowest (0.19) at +0.70 eV."]}, "run_times": {"this_property": ["Our DFT code, r²SCAN single point with density of states (8 atoms, 576 k-points, 3,174-point k-mesh for the density of states): 16 s on 4 vCPUs (AMD EPYC)."]}}